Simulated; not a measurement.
{"formula": "Ag3Au6Ge", "space_group": "P2_1/m", "property": "Mössbauer parameters", "of": {"nucleus": "197Au"}, "method": {"name": "r²SCAN", "program": "dft", "known_error": "Those of linear gold(I) were 11 to 38% too small, and those of square-planar gold(III) up to 1.9 mm/s off, most of all where the measured one is near zero."}, "notes": ["Spin–orbit coupling is left out, which can move the gradients at and beside Au. In our tests it moved some heavy elements' by next to nothing, and Bi's in Bi₂Se₃ by over half.", "Where the asymmetry is near 1, the signs and Vzz's axis say little."], "caution": "Some of these results are doubtful; see the notes after them.", "values": {"sites": {"Au1": {"isomer_shift_mm_per_s": null, "quadrupole_splitting_mm_per_s": -0.83, "Vzz_1e21_V_per_m2": -7.77, "asymmetry": 0.18, "Vzz_axis": "towards a neighbouring Au"}, "Au2": {"isomer_shift_mm_per_s": null, "quadrupole_splitting_mm_per_s": -0.81, "Vzz_1e21_V_per_m2": -7.63, "asymmetry": 0.18, "Vzz_axis": "towards a neighbouring Au"}, "Au3": {"isomer_shift_mm_per_s": null, "quadrupole_splitting_mm_per_s": -0.48, "Vzz_1e21_V_per_m2": -4.04, "asymmetry": 0.85, "Vzz_axis": "at 71° to its shortest bond (to Ge)"}, "Au4": {"isomer_shift_mm_per_s": null, "quadrupole_splitting_mm_per_s": 0.11}, "Au5": {"isomer_shift_mm_per_s": null, "quadrupole_splitting_mm_per_s": -0.34}, "Au6": {"isomer_shift_mm_per_s": null, "quadrupole_splitting_mm_per_s": -0.5, "Vzz_1e21_V_per_m2": -4.65, "asymmetry": 0.36, "Vzz_axis": "at 20° to its shortest bond (to Au)"}}}, "structure": {"cell": {"a": 7.691, "b": 4.801, "c": 10.019, "beta": 108.83}, "sites": [["Ag", "2e", 0.0981, 0.25, 0.232], ["Ag", "2e", 0.2989, 0.25, 0.033], ["Ag", "2e", 0.695, 0.25, 0.6317], ["Au", "2e", 0.0944, 0.25, 0.7307], ["Au", "2e", 0.2856, 0.25, 0.5306], ["Au", "2e", 0.4943, 0.25, 0.3346], ["Au", "2e", 0.5019, 0.25, 0.8337], ["Au", "2e", 0.6988, 0.25, 0.1322], ["Au", "2e", 0.9, 0.25, 0.932], ["Ge", "2e", 0.8751, 0.25, 0.4197]], "relaxed_in": "r²SCAN", "starting_structure": "a calculated one from the Alexandria database"}, "ground_state": {"method": "r²SCAN", "program": "dft", "energy_above_hull_meV_per_atom": 58, "magnetic_order": "none"}, "notes_on_the_results": {"notes": ["The parameters are for atoms at rest. Velocities are for the γ ray of 77.3 keV. The splitting has the sign of eQVzz, for the ground level's tabulated quadrupole moment Q of +547 mb (Stone, IAEA, INDC(NDS)-0833, 2021). A site's number counts its element's sites in the structure's order.", "At Au1 the isomer shift comes out as +0.57 mm/s.", "At Au1, a coarser mesh of k-points changes the quadrupole splitting by 0.05 mm/s.", "At Au2 the isomer shift comes out as +0.75 mm/s.", "At Au2, a coarser mesh of k-points changes the quadrupole splitting by 0.05 mm/s.", "At Au3 the isomer shift comes out as +0.47 mm/s.", "At Au3, a coarser mesh of k-points changes the quadrupole splitting by 0.06 mm/s.", "At Au4 the isomer shift comes out as −0.18 mm/s.", "At Au4, a coarser mesh of k-points changes the quadrupole splitting by 0.04 mm/s.", "So its gradient, in 10²¹ V/m², isn't given as a value: Vzz = +0.95 towards a neighbouring Ag and η = 0.84.", "At Au5 the isomer shift comes out as +0.32 mm/s.", "At Au5, a coarser mesh of k-points changes the quadrupole splitting by 0.09 mm/s.", "So its gradient, in 10²¹ V/m², isn't given as a value: Vzz = −3.06 at 76° to its shortest bond (to Ge) and η = 0.48.", "At Au6 the isomer shift comes out as +0.28 mm/s.", "At Au6, a coarser mesh of k-points changes the quadrupole splitting by 0.07 mm/s.", "By Löwdin's projections in the DFT code, Au1's d orbitals hold 9.74 electrons, and dxy + dx²−y² − (dxz + dyz)/2 − dz² is −0.01, with z along the axis of Vzz; Au2's d orbitals hold 9.72 electrons, and dxy + dx²−y² − (dxz + dyz)/2 − dz² is −0.01, with z along the axis of Vzz; Au6's d orbitals hold 9.80 electrons, and dxy + dx²−y² − (dxz + dyz)/2 − dz² is +0.01, with z along the axis of Vzz. These counts move charge from anions to cations, so they compare only between sites with like neighbours, and to about 0.03 electron. A positive imbalance makes Vzz more positive, but uneven p orbitals, which aren't counted, often outweigh it.", "The isomer shift is against a source in Pt, from the density at the nucleus by a straight line that is fitted to the measured shifts of 12 sites. It misses those by nearly a fifth of their range, so the shift isn't given as a value."]}, "run_times": {"this_property": ["r²SCAN single point with electric field gradients (20 atoms, 560 k-points): 82 s on 16 vCPUs (Intel Xeon).", "r²SCAN single point with electric field gradients on a coarser k-mesh as a check (20 atoms, 240 k-points): 38 s on 16 vCPUs (Intel Xeon).", "r²SCAN single point (20 atoms, 240 k-points): 76 s on 16 vCPUs (Intel Xeon).", "Together these used 52 vCPU-minutes."]}}